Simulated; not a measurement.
{"step": "Ti(CH3CH(CH3)O)3(CH3C(CH3)O)* → Ti(CH3CH(CH3)O)3* + CH3C(CH3)O*", "face": "Ti₅Si₃(0001)", "about": "Part of a network of reactions for the thermal atomic layer deposition of Ti5Si3 on itself. The slab was cut from the crystal at rev-vdW-DF2's lattice (a = 7.444, c = 5.105 Å), and is 7.7 Å thick, with its lowest 53% of atoms held and Si and Ti outermost. In rev-vdW-DF2 it had the lowest surface energy of 13 endings of 3 low-index faces that aren't polar, each in its smallest cell, at chemical potentials midway between those of the film's equilibria with its two neighbouring solids. It's a magnet in rev-vdW-DF2, with up to 0.3 μB on an atom, and the learned potentials that proposed its structures take no spin. In rev-vdW-DF2's tests of this slab with Cl, CO and an adatom, a finer k-mesh than the energies' moved an energy of adsorption by up to 0.005 eV (0.2%), and more held layers by 0.08 eV (3.8%), where the percentages are of those energies' mean size. The moments lie in the slab's held underside, and the calculated crystal has none. They vary by a few μB a cell with the method and the k-mesh, at little cost in energy. r²SCAN+rVV10 would make the clean slab a stronger magnet, and 10 meV an atom lower than without spin, but that state isn't used.", "method": "Plane-wave PAW DFT in our DFT code. rev-vdW-DF2 made the structures and vibrations, from starts that learned potentials proposed, and r²SCAN+rVV10, optB88-vdW and RPBE are single points on those structures. optB88-vdW is close kin to rev-vdW-DF2, so their agreement shows little, and RPBE has no dispersion, so it binds large fragments too weakly. A star marks what is adsorbed. Each fragment is alone in its cell on a clean face, where a film that grows is crowded and rough. Energies are electronic, with no zero-point energy unless they say so. The slab is Ti54Si36, with its lowest 48 atoms held, in a cell of 1.44 nm² by 27.5 Å, with a dipole correction. Its k-mesh is 2×2 shifted for structures and 2×2 shifted for energies, which are extrapolated from a Gaussian smearing of 0.2 eV. Each energy had a search for lower electronic states. rev-vdW-DF2's also tested for a magnet, and the other methods have spin only where it found one. Wavenumbers are with the slab held still, so by the reduced mass the stretch of a bond to one of its atoms is too low, by up to about half where that atom is much the lighter. Reactants and products are each at their lowest found, and apart, from runs that aren't among those timed here. Atoms count as bonded within 1.22 times the sum of their covalent radii plus 0.1 Å, and hollows of different stacking aren't told apart.", "search": "The learned potential PET-MAD began 18 scans and 40 guesses with the bonds half made, and refined the lowest, which it also tried at 24 other places. Another learned potential climbed from 32 copies of the lowest tops. DFT tried 4 of the lowest paths, and a lower one may exist. Moves between sites and conformers are taken to be faster than the step. One calculator jumped between all these structures, which is the likely cause of any warning on its trajectory's energy.", "known_errors": ["Against 15 barriers of small molecules on Ru, Rh, Ir and NiAl, derived from measurements (three are those of functionals that match molecular beams, one of them RPBE), the mean absolute error was 0.41 eV (46% of the mean size) in rev-vdW-DF2, 0.50 (55%) in r²SCAN+rVV10, 0.35 (39%) in optB88-vdW and 0.16 (18%) in RPBE. On average rev-vdW-DF2 put the 7 from the gas 0.56 eV (77%) too low, the 5 splittings on the surface 0.29 eV (31%) too low and the 3 recombinations 0.28 eV (22%) too high. In rev-vdW-DF2, 29 differences between them of over 0.2 eV (0.87 on average) were 58% off, and 86% had the right sign. So rev-vdW-DF2 missed our pass mark (0.2 eV and 25%, with differences under 50% off and 85% right in sign). RPBE met it. Trends between faces are barely tested. No measured case had a halogen, a precursor or a large ligand, or was on Mo or a silicide.", "In all 26 whole reactions that were checked against tabulated enthalpies (of metal halides, carbonyls and RuO₄), all four methods put the way from the gaseous precursor to the film too far uphill, by a mean 1.6 to 1.9 eV a molecule (47% to 57% of the mean size). Their spread doesn't show this error, and how it's shared among the steps is unknown.", "A random 162 steps were searched again on PET-MAD alone, about three times as hard and from another seed. In rev-vdW-DF2 its top was over 0.1 eV lower (about 14% of a typical barrier) in 24, and that much higher in 11. Only 10 of the lower ones were converged saddles that lead to the products, and those were at most 0.5 eV lower.", "As a test of the program alone, VASP made r²SCAN+rVV10 single points on the same structures for 1099 steps of smaller fragments without spin. Its barriers differed from our DFT code's by a mean 0.004 eV (0.6% of their mean size), and by at most 0.03."], "outcome": "The top is a saddle that was converged on DFT's forces, with a negative curvature along its mode. DFT relaxations from its two sides gave the structures before and after it. Those could stop at 0.05 eV/Å, so either may be a shelf and no true minimum.", "top_above_the_reactants_eV": {"rev-vdW-DF2": 0.25, "r²SCAN+rVV10": 0.32, "optB88-vdW": 0.3, "RPBE": 0.09, "range": "0.23 eV, 96% of their mean size (0.07 eV without RPBE)"}, "reaction_energy_eV": {"rev-vdW-DF2": -1.63, "r²SCAN+rVV10": -1.64, "optB88-vdW": -1.49, "RPBE": -1.7, "range": "0.21 eV, 13% of their mean size (0.15 eV without RPBE)", "signs": "agree"}, "rates": {"about": "By transition-state theory, at kT/h over the highest in free energy of the top and the two sides, with no tunnelling, diffusion or count of equivalent paths. Where two fragments meet, a constant is per site, and is to be multiplied by both coverages. The adsorbate's atoms vibrate harmonically on a rigid slab, with imaginary modes and those under 50 cm⁻¹ raised to that, which understates the entropy of what is loosely bound.", "°C": [200, 300, 400], "forward": {"rev-vdW-DF2_zero_point_change_to_the_top_eV": -0.06, "rev-vdW-DF2_prefactor_over_the_top_at_300_°C_per_s": "3.4e+13", "log10_rate_constant_per_s": {"rev-vdW-DF2": [11.4, 11.8, 12.1], "r²SCAN+rVV10": [10.7, 11.3, 11.6], "optB88-vdW": [10.9, 11.4, 11.8], "RPBE": [13.0, 13.1, 13.1], "range": [2.3, 1.8, 1.5], "range_without_RPBE": [0.7, 0.5, 0.5]}}, "backward": {"rev-vdW-DF2_zero_point_change_to_the_top_eV": 0.03, "rev-vdW-DF2_prefactor_over_the_top_at_300_°C_per_s": "1.2e+12", "log10_rate_constant_per_s": {"rev-vdW-DF2": [-8.2, -4.7, -2.2], "r²SCAN+rVV10": [-9.0, -5.4, -2.8], "optB88-vdW": [-7.2, -3.9, -1.5], "RPBE": [-7.4, -4.1, -1.8], "range": [1.8, 1.5, 1.3], "range_without_RPBE": [1.8, 1.5, 1.3]}}}, "in_rev-vdW-DF2": {"apart": {"Ti(CH3CH(CH3)O)3(CH3C(CH3)O)*": "Ti to 1 Si and 2 Ti; O to 1 Ti (×2); O to 3 Ti", "Ti(CH3CH(CH3)O)3*": "Ti to 3 Si and 4 Ti; O to 1 Ti (×3)", "CH3C(CH3)O*": "C to 1 Ti; O to 3 Ti"}, "along_the_path": {"before": {"eV_against_the_top_on_the_structures_mesh": -0.07, "parting_Ti1–O44_Å": 2.09, "bonded": "Ti to 1 Si and 3 Ti; O to 1 Ti (×3); C to 1 Si and 1 Ti; C to 1 Ti"}, "top": {"eV_against_the_top_on_the_structures_mesh": 0.0, "parting_Ti1–O44_Å": 2.27, "bonded": "Ti to 1 Si and 3 Ti; O to 1 Ti (×3); C to 1 Si and 1 Ti; C to 1 Ti; H to 1 Ti"}, "after": {"eV_against_the_top_on_the_structures_mesh": -0.52, "parting_Ti1–O44_Å": 3.44, "bonded": "Ti to 1 Si and 2 Ti; O to 1 Ti (×2); C to 1 Si and 2 Ti; C to 1 Ti; O to 3 Ti"}}, "at_the_top": {"bonds_to_the_slab_Å": {"Ti1–Si(s)": [2.48], "Ti1–Ti(s)": [3.11, 3.11, 3.27], "O12–Ti(s)": [2.04], "O23–Ti(s)": [2.04], "C39–Si(s)": [2.19], "C39–Ti(s)": [2.58], "C40–Ti(s)": [2.6], "H42–Ti(s)": [2.09], "O44–Ti(s)": [1.92]}, "own_bonds_Å": {"C2–C6": 1.52, "C6–C8": 1.52, "Ti1–O12": 2.02, "C6–O12": 1.46, "C13–C17": 1.52, "C17–C19": 1.52, "Ti1–O23": 1.96, "C17–O23": 1.46, "C24–C28": 1.52, "C28–C30": 1.53, "Ti1–O34": 1.82, "C28–O34": 1.42, "C35–C39": 1.53, "C39–C40": 1.52, "Ti1–O44": 2.27, "C39–O44": 1.43}, "bader_charge_e": -1.09, "bader_charges_e": {"Ti1": 1.85, "C2": 0.02, "C6": 0.46, "C8": 0.01, "O12": -1.14, "C13": 0.02, "C17": 0.46, "C19": 0.02, "O23": -1.14, "C24": 0.02, "C28": 0.54, "C30": 0.03, "O34": -1.11, "C35": 0.02, "C39": 0.04, "C40": -0.06, "O44": -1.15}, "work_function_eV": {"clean": 4.54, "with_it": 3.3}, "d_band_centre_of_the_bonded_atoms_when_clean_eV": 0.95, "moment_of_the_cell_μB": {"clean": 1.9, "with_it": 1.13}, "largest_move_of_a_slab_atom_Å": 0.5, "wavenumbers_cm-1": "56i 39 52 56 66 70 79 89 97 105 117 123 123 132 136 166 169 174 189 214 222 230 231 234 250 252 254 259 272 285 313 334 345 368 375 400 403 411 420 435 444 456 462 524 532 558 583 756 794 818 839 890 895 896 902 906 906 908 910 913 920 971 985 1049 1084 1088 1109 1114 1116 1119 1127 1128 1143 1153 1157 1305 1313 1316 1319 1326 1327 1332 1341 1342 1345 1346 1358 1359 1360 1367 1413 1414 1419 1421 1424 1426 1427 1431 1432 1438 1439 1443 1450 1453 1527 2664 2869 2914 2915 2925 2929 2933 2934 2938 2940 2942 2947 2984 2988 2997 3001 3007 3008 3011 3013 3015 3017 3022 3023 3024 3026 3028", "structure_Å": "Ti1 0.00 0.00 2.01; C2 -1.58 3.59 3.52; H3 -1.62 4.02 4.53; H4 -2.49 3.00 3.35; H5 -1.56 4.41 2.79; C6 -0.33 2.73 3.39; H7 -0.34 1.96 4.19; C8 0.94 3.56 3.52; H9 1.00 3.99 4.54; H10 0.93 4.39 2.80; H11 1.84 2.96 3.33; O12 -0.33 1.99 2.13; C13 -2.17 -2.25 4.05; H14 -2.90 -2.38 4.87; H15 -2.05 -3.21 3.54; H16 -1.21 -1.94 4.49; C17 -2.67 -1.19 3.08; H18 -3.58 -1.56 2.57; C19 -2.98 0.14 3.73; H20 -2.09 0.52 4.27; H21 -3.29 0.87 2.97; H22 -3.80 0.03 4.46; O23 -1.69 -1.00 2.02; C24 3.32 0.32 4.03; H25 4.02 0.66 4.80; H26 3.39 1.01 3.17; H27 3.62 -0.67 3.68; C28 1.90 0.30 4.58; H29 1.65 1.31 4.96; C30 1.72 -0.69 5.73; H31 1.97 -1.71 5.41; H32 0.68 -0.68 6.09; H33 2.38 -0.42 6.57; O34 0.98 -0.01 3.55; C35 2.64 -3.27 2.69; H36 3.39 -2.57 2.29; H37 2.30 -2.92 3.68; H38 3.11 -4.25 2.80; C39 1.43 -3.36 1.76; C40 0.42 -4.33 2.36; H41 0.84 -5.34 2.44; H42 -0.59 -4.37 1.86; H43 0.14 -3.97 3.37; O44 0.81 -2.07 1.58; Ti(s) -0.21 2.74 0.24; Ti(s) -1.88 -1.54 0.07; Ti(s) 1.40 -1.68 -0.20; Si(s) -0.18 0.27 -0.45; Si(s) 2.41 -4.08 -0.06; Ti(s) -0.15 -4.49 -0.17"}}, "doubts": ["Some of these results are doubtful; see the notes after them."], "notes_on_the_results": {"doubts": ["Ti(CH3CH(CH3)O)3(CH3C(CH3)O)* has no spin in r²SCAN+rVV10, which would make the slab a stronger magnet. Its energy includes rev-vdW-DF2's change with spin less the clean slab's, of -0.01 eV.", "Ti(CH3CH(CH3)O)3(CH3C(CH3)O)* had the program's warning on its electronic state: unconfirmed state.", "Ti(CH3CH(CH3)O)3* has no spin in r²SCAN+rVV10, which would make the slab a stronger magnet. Its energy includes rev-vdW-DF2's change with spin less the clean slab's, of 0.00 eV.", "Ti(CH3CH(CH3)O)3* had the program's warning on its electronic state: unconfirmed state.", "CH3C(CH3)O* has no spin in r²SCAN+rVV10, which would make the slab a stronger magnet. Its energy includes rev-vdW-DF2's change with spin less the clean slab's, of -0.03 eV.", "CH3C(CH3)O* had the program's warning on its electronic state: unconfirmed state.", "The top has no spin in r²SCAN+rVV10, which would make the slab a stronger magnet. Its energy includes rev-vdW-DF2's change with spin less the clean slab's, of 0.00 eV.", "The top had the program's warning on its electronic state: unconfirmed state."]}, "run_times": ["a search for a fragment's poses with the learned potential PET-MAD (134 atoms): 2,058 s on 16 vCPUs (AMD EPYC).", "a search for a step's saddles with the learned potential PET-MAD (134 atoms): 2,346 s on 16 vCPUs (AMD EPYC).", "rev-vdW-DF2 search for a saddle and its ends in our DFT code, with the learned potential PET-MAD choosing the steps, 2 runs (134 atoms): 3,048 to 4,416 s each on 16 vCPUs (AMD EPYC, Intel Xeon).", "rev-vdW-DF2 relaxation of a slab in our DFT code (90 atoms): 550 s on 16 vCPUs (Intel Xeon).", "rev-vdW-DF2 single point on a slab in our DFT code, with a search for lower electronic states, 5 runs (90 to 134 atoms): 37 to 3,580 s each on 16 vCPUs (AMD EPYC, Intel Xeon).", "r²SCAN+rVV10 single point on a slab in our DFT code, with a search for lower electronic states, 2 runs (90 to 134 atoms): 142 to 373 s each on 16 vCPUs (AMD EPYC, Intel Xeon).", "optB88-vdW single point on a slab in our DFT code, with a search for lower electronic states, 2 runs (90 to 134 atoms): 834 to 2,431 s each on 16 vCPUs (AMD EPYC).", "RPBE single point on a slab in our DFT code, with a search for lower electronic states, 2 runs (90 to 134 atoms): 937 to 2,600 s each on 16 vCPUs (AMD EPYC, Intel Xeon).", "searches for saddles and their ends with a learned potential, and not DFT (134 atoms): 43 s on one shared H100.", "rev-vdW-DF2 force constants of an adsorbate by finite differences in our DFT code, 8 runs (134 atoms): 1,463 to 5,334 s each on 16 vCPUs (AMD EPYC, Intel Xeon)."]}